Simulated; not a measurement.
{"formula": "YMn2C2", "space_group": "Fddd", "property": "relaxed structure and formation energy", "method": {"name": "r²SCAN", "program": "dft", "known_error": "On magnetic metals in our tests, it missed measured formation enthalpies by 0.08 eV per atom and volumes by 2% on average. Its competing phases and elements may have used one too. Put on one zero, their energies agreed within 0.13 meV per atom in nine of ten, but about one magnetic run in fifty ended in another state."}, "notes": ["A learned potential took the relaxation's first steps, and DFT finished it. No distortion of lower symmetry was looked for, except any that an order of spins or orbitals brings, so the crystal may be unstable against one.", "The hull is built from a list of measured and predicted phases of these elements, in the same method. Most of those were relaxed by a learned potential and then loosely by DFT, which in a few left the potential's cell as it was.", "In our tests the cohesive energies of 22 transition metals missed by 0.4 eV per atom on average, and a compound carries its elements' errors in proportion.", "The states at the Fermi level are averaged over about 0.1 eV.", "The formation energy is relative to hcp Y (ferromagnetic in r²SCAN, unlike the real metal; the moments lower that metal by about 40 meV per Y atom), antiferromagnetic δ-Mn (lower in r²SCAN than its usual form) and graphite.", "Our list of phases has no other structure of this formula, so none was compared.", "r²SCAN can give a metal moments that are too large, or that the real one lacks, and can choose the wrong order."], "values": {"formation_energy_eV_per_atom": -0.23, "energy_above_hull_meV_per_atom": 69, "cohesive_energy_eV_per_atom": 5.39, "band_gap_eV": 0.0, "states_at_fermi_level_per_eV_per_atom": 0.4, "unenhanced_sommerfeld_coefficient_mJ_per_K2_per_mol_of_atoms": 0.95, "density_g_per_cm3": 6.21, "volume_Å3_per_atom": 11.92, "magnetic_order": "antiferromagnetic", "kind_of_order_is_decided_in_this_method": true, "net_moment_μB_per_formula_unit": 0.0, "dimensions_of_bonding": 3, "is_polar": false, "nearest_neighbours_Å": {"Mn–C": 1.92, "Y–C": 2.58}, "neighbours": {"Y": "6 C (2 at 2.58 and 4 at 2.74 Å), 10 Mn (4 at 2.85, 2 at 3.22 and 4 at 3.36 Å) and 4 Y at 3.46 Å", "Mn": "4 C (2 at 1.92 and 2 at 2.08 Å), 3 Mn (1 at 2.38 and 2 at 2.67 Å) and 5 Y (2 at 2.85, 1 at 3.22 and 2 at 3.36 Å) [MnC₄ tetrahedron, angles 97 to 119°]", "C": "4 Mn (2 at 1.92 and 2 at 2.08 Å) and 3 Y (1 at 2.58 and 2 at 2.74 Å)"}, "lowest_mixture_of_other_formulas": [{"formula": "Y11Mn12C18", "space_group": "I-43m", "share_of_atoms": 0.482, "formation_energy_eV_per_atom": -0.371, "structure_is_by_analogy": true}, {"formula": "YMnC2", "space_group": "Amm2", "share_of_atoms": 0.282, "formation_energy_eV_per_atom": -0.359, "structure_is_by_analogy": true}, {"formula": "Mn4C", "space_group": "Pm-3m", "share_of_atoms": 0.235, "formation_energy_eV_per_atom": -0.076, "structure_is_from": "our own calculations"}], "energy_above_that_mixture_meV_per_atom": 69}, "structure": {"origin_choice": 2, "cell": {"a": 6.29, "b": 8.584, "c": 8.828}, "sites": [["Y", "8a", 0.125, 0.125, 0.125], ["Mn", "16g", 0.125, 0.125, 0.49], ["C", "16f", 0.125, 0.426, 0.125]], "relaxed_in": "r²SCAN", "before_relaxation": {"source": "a calculated one from the Open Quantum Materials Database", "space_group": "Fddd", "origin_choice": 2, "cell": {"a": 6.195, "b": 8.356, "c": 8.914}, "sites": [["Y", "8a", 0.125, 0.125, 0.125], ["Mn", "16g", 0.125, 0.125, 0.4893], ["C", "16f", 0.125, 0.4338, 0.125]]}}, "notes_on_the_results": {"notes": ["Through its 6 C, Y shares edges with 4 Y and 6 Mn, and corners with 4 Y (Y–C–Y 162°) and 12 Mn. Through its 4 C, Mn shares edges with 3 Y and 3 Mn, and corners with 6 Y and 6 Mn (Mn–C–Mn 119 to 154°).", "The relaxed crystal is itself among the listed phases, one from OQMD."]}, "run_times": {"relaxation_and_ground_state": ["The learned potential PET-OMat, first guess at the structure, which DFT may not use (10 atoms): 8 s on 4 vCPUs (AMD EPYC).", "r²SCAN single point, 7 runs (10 atoms): from 10 s (72 k-points, spin-polarised) to 30 s (7×7×7 k-mesh, spin-polarised, light settings) on 4 vCPUs (AMD EPYC), summing to 2.2 min.", "r²SCAN single point, 15 runs (spin-polarised): from 8 s (10 atoms, 8×8×8 k-mesh, light settings) to 30 s (20 atoms, 256 k-points, light settings) on 16 vCPUs (AMD EPYC), summing to 4.5 min.", "r²SCAN relaxation, 5 runs (spin-polarised): from 16 s (10 atoms, 288 k-points, 6 steps) to 39 s (20 atoms, 180 k-points, 9 steps) on 16 vCPUs (AMD EPYC), summing to 1.9 min.", "r²SCAN single point, 2 runs (spin-polarised, light settings): 2.9 min (20 atoms, 256 k-points) and 3.4 min (10 atoms, 8×8×8 k-mesh) on 16 vCPUs (AMD EPYC).", "r²SCAN single point with band energies (10 atoms, 720 k-points, bands at 366 k-points, spin-polarised): 40 s on 16 vCPUs (AMD EPYC).", "Together these used 3.8 vCPU-hours."]}}